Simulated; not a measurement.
{"formula": "Ta2Fe3Al", "space_group": "P6_3/mmc", "property": "magnetic moments under pressure", "method": {"name": "r²SCAN, from cells of slightly less and more volume with the shape and atoms relaxed, at 0 K", "program": "dft", "known_error": "In our tests of r²SCAN on three strongly magnetic metals, the net moment's fall with pressure was within 12% of the measured one in two of them, but three times too small in YFe₂, and in 29 crystals whose d ln m/d ln V was 1 or more, another meta-GGA found no magnetic order in half, and typically differed by a factor of two in the rest."}, "notes": ["The values leave out spin–orbit coupling.", "The remaining notes are on the crystal's structure and ground state.", "r²SCAN can give a metal moments that are too large, or that the real one lacks, and can choose the wrong order."], "structure": {"cell": {"a": 4.847, "c": 8.059}, "sites": [["Ta", "4f", "1/3", "2/3", 0.0639], ["Fe", "6h", 0.828, 0.656, 0.25], ["Al", "2a", 0, 0, 0]], "relaxed_in": "r²SCAN", "starting_structure": "a calculated one from the Alexandria database"}, "values": {"log_moment_slope_with_log_volume": 1.76, "hydrostatic_bulk_modulus_GPa": 188}, "ground_state": {"method": "r²SCAN", "program": "dft", "energy_above_hull_meV_per_atom": 0, "magnetic_order": "antiferromagnetic"}, "notes_on_the_results": {"notes": ["With 2% less and more volume (steps of 0.02 in ln V), and the shape and atoms relaxed, in the same magnetic order, the pressure changes by +3.94 and −3.56 GPa, which is a bulk modulus of 188 GPa. Each 1% of volume changes a by 0.32% and c by 0.37%.", "The integral of the spin density's size, which is 1.28 μB per atom, changes by −3.44% when squeezed and by +3.58% when stretched, so d ln m/d ln V is 1.76."]}, "run_times": {"this_property": ["r²SCAN relaxation in a fixed cell, 7 runs (12 atoms, 600 k-points, spin-polarised): from 20 s (1 step) to 48 s (4 steps) on 16 vCPUs (AMD EPYC), summing to 3.2 min."]}}